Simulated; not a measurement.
{"formula": "ZnInGaSe4", "space_group": "I-4", "property": "dielectric response", "method": {"name": "r²SCAN perturbation theory for the field, and r²SCAN+rVV10 finite displacements for the vibrations, at 0 K", "program": "dft", "known_error": "In our tests against measurements, in r²SCAN, electronic permittivities of main-group and closed-shell compounds were typically 4% too high (65 crystals), and static ones under 20 were 4% off (85, mostly measured at room temperature)."}, "notes": ["The indices and the reflectance, at normal incidence, hold well below the gap and above the vibrations, and the polarisability is by Clausius and Mossotti's relation. A single permittivity is a mean over directions, and the single index and the reflectance follow from the mean electronic permittivity. The principal indices are listed lowest first, and the birefringence is their spread.", "Tensors have x along a and y in the plane of a and b, and a Born tensor is that of the atom at its site's listed position, with a row for each direction of the field.", "The listed frequencies are harmonic, at Γ and transverse, with each degenerate set given once. Stability away from Γ wasn't calculated.", "The static permittivity is for a cell that keeps its shape, so it leaves out any part from a piezoelectric strain.", "The remaining notes are on the crystal's structure and ground state.", "The gap in r²SCAN+rVV10 is typically 20 to 30% too narrow, by our tests."], "structure": {"cell": {"a": 5.556, "c": 11.401}, "sites": [["Zn", "2a", 0, 0, 0], ["In", "2c", 0, 0.5, 0.25], ["Ga", "2b", 0, 0, 0.5], ["Se", "8g", 0.2193, 0.2733, 0.6261]], "relaxed_in": "r²SCAN+rVV10", "starting_structure": "a calculated one, made by putting other elements into a structure from the Materials Project or the Crystallography Open Database and relaxing it with the learned potential PET-OMat"}, "values": {"static_permittivity": 10.1, "electronic_permittivity": 6.92, "ionic_permittivity": 3.17, "refractive_index": 2.63, "principal_refractive_indices": [2.621, 2.637, 2.637], "birefringence": 0.016, "reflectance_below_the_gap": 0.202, "electronic_polarisability_Å3_per_formula_unit": 27.9, "static_permittivity_tensor": [[9.89, 0, 0], [0, 9.89, 0], [0, 0, 10.5]], "electronic_permittivity_tensor": [[6.95, 0, 0], [0, 6.95, 0], [0, 0, 6.87]], "born_charges_e": [{"site": "Zn", "mean": 2.05, "tensor": [[2.2, -0.43, 0], [0.43, 2.2, 0], [0, 0, 1.76]]}, {"site": "In", "mean": 2.84, "tensor": [[2.59, -0.16, 0], [0.16, 2.59, 0], [0, 0, 3.33]]}, {"site": "Ga", "mean": 2.6, "tensor": [[2.65, 0.69, 0], [-0.69, 2.65, 0], [0, 0, 2.5]]}, {"site": "Se", "mean": -1.87, "tensor": [[-1.97, -0.5, -0.52], [-0.45, -1.75, 0.34], [-0.36, 0.21, -1.9]]}], "infrared_active_frequencies_cm-1": [72, 88, 97, 107, 189, 209, 213, 214, 234, 252], "permittivity_that_each_adds": [0.03, 0.04, 0.06, 0.52, 0.88, 0.11, 0.29, 0.45, 0.54, 0.24], "other_optical_frequencies_cm-1": [142, 184, 200], "highest_polar_longitudinal_frequency_cm-1": 270}, "ground_state": {"method": "r²SCAN+rVV10", "program": "dft", "energy_above_hull_meV_per_atom": 3, "magnetic_order": "none"}, "notes_on_the_results": {"notes": ["Of the 3.17 that the ions add to the mean permittivity, 0.88 comes from the vibration at 189 cm⁻¹ (kinetic energy 56% Zn and 40% Se), 0.54 from that at 234 cm⁻¹ (57% Ga and 42% Se) and 0.52 from that at 107 cm⁻¹ (50% Se and 45% In). The polar vibrations' mean frequency, weighted by what each adds and taken over inverse squares, is 168 cm⁻¹. That leaves out those under 97 cm⁻¹, which together add only 0.07.", "The lowest optical vibration's kinetic energy is 44% Se, 28% In and 21% Zn, and the highest one's 59% Ga and 37% Se."]}, "run_times": {"this_property": ["r²SCAN+rVV10 finite-difference Γ-point phonons with their ground state (7 atoms, 75 k-points): 38 s on 16 vCPUs (AMD EPYC).", "r²SCAN DFPT permittivity and Born charges with their ground state (7 atoms, 75 k-points, 6×6×6 k-mesh for the density and further k-points of its own for the field's response): 24 s on 16 vCPUs (AMD EPYC).", "Together these used 17 vCPU-minutes."]}}